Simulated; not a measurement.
{"formula": "MnMo2O8", "space_group": "P-1", "property": "Bader charges", "method": {"name": "r²SCAN+U+rVV10 (U = 1.7 eV on Mn and 2.7 eV on Mo), with Bader's analysis of the density", "program": "our DFT code", "known_error": "In our tests on over 100 crystals, our DFT code's and VASP's mean charges of an element differed by 0.01 e in the median, and by about 0.3 e at most, in perchlorates, where our DFT code's match a calculation with all the electrons."}, "notes": ["Sites are numbered by element in the order of the structure's list, and are given only where an element's atoms differ by 0.05 e or more.", "A Bader charge is not an oxidation state: in a salt it's usually smaller, and in an alloy it also counts how the atoms share the space.", "Our own script averages the atoms' charges, and gives any maximum of the density on a bond between two like atoms of a non-metal or metalloid to those atoms.", "The remaining notes are on the crystal's structure and ground state.", "In our tests on oxides, the gap in r²SCAN with a U missed measured ones by 0.5 eV on average, and was about as often too wide as too narrow.", "r²SCAN+U+rVV10 can choose the wrong magnetic order, or give one to a crystal that really has none."], "caution": "The crystal's structure or ground state is in some doubt; see the notes after the results.", "values": {"mean_charges_e": {"Mn": 2.06, "Mo": 2.81, "O": -0.96}, "charges_of_unlike_sites_e": {"O1": -1.04, "O2": -0.94, "O3": -0.74, "O4": -1.12}, "mean_basin_volumes_Å3": {"Mn": 6.6, "Mo": 9.4, "O": 14.1}}, "structure": {"cell": {"a": 4.739, "b": 5.024, "c": 6.63, "alpha": 65.93, "beta": 79.1, "gamma": 74.49}, "sites": [["Mn", "1a", 0, 0, 0], ["Mo", "2i", 0.2578, 0.3412, 0.1964], ["O", "2i", 0.0992, 0.3744, 0.8436], ["O", "2i", 0.1226, 0.0129, 0.2515], ["O", "2i", 0.3549, 0.3028, 0.4373], ["O", "2i", 0.3666, 0.7486, 0.9703]], "relaxed_in": "r²SCAN+U+rVV10 (U = 1.7 eV on Mn and 2.7 eV on Mo)", "starting_structure": "a calculated one from the Alexandria database"}, "ground_state": {"method": "r²SCAN+U+rVV10", "program": "our DFT code", "energy_above_hull_meV_per_atom": 68, "magnetic_order": "antiferromagnetic", "kind_of_order_is_decided_in_this_method": false}, "notes_on_the_results": {"notes": ["The remaining notes are on the crystal's structure and ground state.", "The magnetic order is undecided, since the lowest states are too close to rank with confidence.", "The gap depends on the order: in r²SCAN+U+rVV10 and on the same k-points, another state, with a net moment of 3.0 μB per formula unit, has a gap that is 0.11 eV narrower."]}, "run_times": {"this_property": ["Our DFT code, r²SCAN+U+rVV10 single point with Bader charges (22 atoms, 160 k-points, spin-polarised): 57 s on 16 vCPUs (AMD EPYC)."]}}